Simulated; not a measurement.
{"formula": "EuMnSbF", "space_group": "P4/nmm", "property": "magnetocrystalline anisotropy and orbital moments", "method": {"name": "r²SCAN with spin–orbit coupling, by second variation with a local stand-in for r²SCAN's exchange–correlation kernel in the spins' response", "program": "dft", "known_error": "On insulators with first-row d³ or high-spin d⁵ ions in our tests, it missed the measured anisotropy by up to 0.35 meV per magnetic atom."}, "notes": ["These values belong to the calculated collinear order, which may well not be the real one, and another order would have others.", "The finest k-mesh has 1,176 points, with 102 empty bands and a smearing of 0.05 eV.", "The remaining notes are on the crystal's structure and ground state.", "r²SCAN can make the volume of a compound of divalent Eu 5% too small.", "r²SCAN puts europium's filled 4f states too high, so the real gap may be much wider than r²SCAN's.", "With spin–orbit coupling a gap in r²SCAN is usually too narrow, so it needn't be nearer the real one than the gap without.", "r²SCAN can choose the wrong magnetic order, or give one to a crystal that really has none."], "caution": "Some of these results are doubtful; see the notes after them.", "structure": {"origin_choice": 2, "cell": {"a": 4.276, "c": 9.355}, "sites": [["Eu", "2c", 0.25, 0.25, 0.3578], ["Mn", "2a", 0.75, 0.25, 0], ["Sb", "2c", 0.25, 0.25, 0.818], ["F", "2b", 0.75, 0.25, 0.5]], "relaxed_in": "r²SCAN", "starting_structure": "a measured one from the Crystallography Open Database"}, "values": {"anisotropy_constant_MJ_per_m3": null}, "ground_state": {"method": "r²SCAN", "program": "dft", "energy_above_hull_meV_per_atom": 0, "magnetic_order": "antiferromagnetic", "kind_of_order_is_decided_in_this_method": false}, "notes_on_the_results": {"notes": ["None of the figures below is given as a value, since in r²SCAN Eu's f shell has an orbital moment of 0.16 μB against its spin, so it isn't just half filled, and semilocal functionals misjudge f levels that lie so near the Fermi level.", "Spin–orbit coupling is added to the collinear state by second variation. In r²SCAN the spin moments within atomic spheres are Eu ±6.73, Mn ±4.07 μB. The magnetic atoms are taken to be those of Eu and Mn. Without spin–orbit coupling, and on a rough k-mesh, the gap is about 0.2 eV.", "The easiest direction comes out as b. Spins along a cost 0.59 meV per magnetic atom more, and along c, the hardest, 0.66. The barrier between the first two is K = 2.19 MJ/m³, to within about 0.57 from the k-points and their smearing. The order has less symmetry than the crystal, and these directions are for one of its domains.", "Orbital moments within atomic spheres, in second variation, with the spins along b and then along a, and positive where parallel to the atom's spin: Eu −0.163 and −0.157; Mn 0.021 and 0.025 μB.", "Nor is the anisotropy settled, since in the self-consistent runs with spin–orbit coupling it has next to no gap.", "In the calculated order, Mn spins are opposed in all of the Mn–Mn pairs at 3.02 Å and in none at 4.28 Å. In the calculated order, Eu spins are opposed in all of the Eu–Eu pairs at 4.03 Å and in none at 4.28 Å. The real crystal's pattern can be another.", "The remaining notes are on the crystal's structure and ground state.", "The magnetic order is undecided, since the lowest states are too close to rank with confidence.", "In its magnetic order, a distortion strains the crystal by up to 0.2%, which is averaged out in the structure that is given."]}, "run_times": {"this_property": ["r²SCAN single point with force-theorem magnetic anisotropy (8 atoms, 147 k-points, spin-polarised): 2.0 min on 4 vCPUs (AMD EPYC).", "r²SCAN single point with force-theorem magnetic anisotropy (8 atoms, 147 k-points, 1,176-point k-mesh for the non-self-consistent bands, spin-polarised): 2.2 min on 16 vCPUs (AMD EPYC).", "pymatgen, Ewald sums of magnetic dipoles: 1 s on 4 vCPUs (AMD EPYC).", "r²SCAN+SOC single point (8 atoms, 1,176 k-points): 28 min on 16 vCPUs (AMD EPYC).", "Together these used 8.3 vCPU-hours."]}}